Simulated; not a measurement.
{"material": "amorphous SiO₂/largely crystalline HfO₂ with an oxide layer of 50% Ga and 50% Sn, at 3.6×10¹⁴ cations/cm²", "family": "thinner and thicker dipole layers between amorphous silica and largely crystalline hafnia", "design": {"dopant": "Sn", "codopant": "Ga", "share": 50, "cations": 4}, "added_cations_1e14_per_cm2": {"Ga": 1.81, "Sn": 1.81}, "method": "Learned potentials made this structure. NEP89 quenched the two films, and PET-MAD relaxed them, and then, with every mass set to 25 u, melted the middle of the stack at 5000 K, held it at 3200 K for 4.5 ps, cooled it to 1400 K in 9 ps and then to 100 K, and relaxed it. r²SCAN at 500 eV (PAW, Γ point, dipole correction) then relaxed it for up to 12 steps, towards 0.12 eV/Å. Atoms tagged 0 stayed where the potentials put them, and those tagged 2 moved as one body. The undoped stacks' and crystalline oxides' values were calculated beforehand in the DFT code, with the same PAW files. A threshold shift is the vacuum step of a blank, which is the same stack with a layer of HfO₂, less this stack's. The blank's layer has as many cations as this one. What HSE06 adds to the blank is taken from a blank with eight. No cell was tested for whether bonds still join the silica to the hafnia.", "check_against_measurements": "At this dose the method failed its check. With La, Al and Y, mean shifts from the blank were 0.165 V off, where predicting no shift gives 0.166, though the three came out in the measured order. From the stack with no layer, which wasn't the check's zero, they were 0.05 V off. The measured values were interpolated or scaled from other doses, and the other elements and quantities are unchecked at this one. No measured shift was compared for Ga. No measured shift was compared for Sn.", "limits": "There is no silicon channel, gate metal or fixed charge, and the layer was put at the interface by hand. The potentials have no explicit long-range electrostatics. PET-MAD's energies favour large dipoles more than r²SCAN's do, so it probably exaggerates differences between layers. The slab's free faces can set its gap. The melt's height is fixed by an assumed volume for each oxide, which the added thickness mostly repeats.", "note": "This is one small glass. Its step scatters from glass to glass by 0.6 to 1.2 V, depending on the layer, so only the mean of many is a prediction. A state's shares are as the DFT code divides it among the atoms, and another division would give other shares.", "zero_of_the_shifts": "The blank only adds HfO₂ to HfO₂, which should shift nothing, yet its vacuum step lies 0.21 ± 0.05 V from that of the stack with no layer, for an unknown cause. So the zero of these shifts is unsure by about that much, and those from the blank were mostly more negative than the measured ones.", "threshold_shift_of_all_cells_V": {"mean": 0.028, "standard_error": 0.079, "cells": 119, "mean_from_the_stack_with_no_layer": 0.277}, "r2SCAN": {"vacuum_step_hafnia_less_silica_eV": -1.686, "slab_gap_eV": 3.956, "highest_filled_state_shares": {"Si": 0.02, "O": 0.96, "Hf": 0.01, "Ga": 0.01, "Sn": 0.01}, "lowest_empty_state_shares": {"Si": 0.04, "O": 0.57, "Hf": 0.09, "Ga": 0.06, "Sn": 0.24}, "threshold_shift_V": 0.245, "largest_force_left_eV_per_angstrom": 0.079, "dopants": {"Ga": {"effective_coordination_number": 3.85, "oxygen_bond_angstrom": 1.847, "share_of_its_oxygens_on_Si": 0.25, "share_of_its_oxygens_on_Hf": 0.75}, "Sn": {"effective_coordination_number": 4.78, "oxygen_bond_angstrom": 2.013, "share_of_its_oxygens_on_Si": 0.6, "share_of_its_oxygens_on_Hf": 0.5}}, "Si_O_Si_bridges": 42, "oxygens_on_one_Si": 12, "O_O_bonds": 0}, "structure_from_the_learned_potentials": {"cell_angstrom": [10.5, 10.5, 28.0], "elements": "Si Si Si O O Si O Si O O O O O Si O Si O Si O O O Si O O Si O O O O O Si Si Si O Si Si O Si O O O O Si O Si O O O O O Si Si O O O Si Si O O O Si O O Si O O O O O O O O O O Hf O Hf Hf Hf O O Hf O O O O O O Hf Hf O Hf Hf O O Hf Hf O O Hf Hf Hf O O O Hf O Hf O Hf Hf O O O O O Hf O O Hf O O O O O O O O O O Hf O O O O O Hf O O Hf O O O Hf O Ga Sn Sn O O O O O O Ga", "tags": "01111111100001010101110111110010001100111110011111000000000100001001011121112222112112211221212212122121211122121112112211112121121122212122222111111111111", "positions_angstrom": [[6.223, 4.49, 6.651], [6.296, 4.27, 9.781], [8.44, 2.298, 10.022], [4.961, 3.826, 10.627], [8.386, 8.878, 12.546], [0.608, 5.7, 11.183], [0.627, 5.127, 9.652], [9.85, 8.308, 12.257], [0.403, 4.508, 12.254], [4.187, 0.811, 6.001], [7.568, 8.087, 6.102], [6.368, 3.982, 8.179], [7.666, 4.291, 5.903], [3.273, 7.36, 11.316], [9.73, 7.758, 7.584], [3.12, 1.03, 11.544], [4.166, 2.169, 8.195], [4.0, 4.688, 14.595], [9.373, 4.705, 7.838], [5.954, 1.37, 16.63], [3.848, 7.542, 12.814], [0.903, 7.908, 15.016], [4.89, 8.663, 6.456], [0.092, 8.182, 13.668], [6.808, 8.542, 12.693], [6.641, 5.803, 10.05], [6.437, 8.174, 11.146], [7.468, 4.262, 15.339], [3.679, 10.112, 8.294], [10.27, 10.38, 7.311], [7.646, 0.335, 9.095], [9.988, 9.17, 8.325], [6.169, 7.696, 6.911], [6.127, 0.39, 8.476], [5.947, 7.245, 9.96], [4.617, 3.397, 12.149], [9.416, 6.224, 5.554], [9.2, 7.764, 6.049], [9.873, 3.001, 10.101], [3.09, 2.632, 12.061], [1.836, 0.685, 10.604], [0.09, 9.429, 11.358], [1.379, 9.624, 10.427], [8.571, 9.499, 9.002], [10.389, 3.931, 8.85], [4.348, 6.998, 10.154], [8.308, 1.712, 8.474], [7.436, 3.432, 10.513], [10.006, 6.885, 11.439], [7.886, 0.881, 10.652], [9.216, 4.729, 6.208], [3.746, 9.859, 6.674], [6.428, 7.874, 8.535], [5.076, 3.48, 6.046], [2.205, 9.547, 6.134], [0.645, 10.102, 5.978], [0.906, 2.618, 6.308], [0.977, 9.071, 8.945], [0.717, 1.18, 5.506], [2.106, 6.27, 11.367], [3.995, 2.358, 6.575], [5.842, 6.102, 6.613], [2.51, 2.918, 6.183], [4.596, 0.791, 8.957], [4.424, 0.906, 10.559], [0.59, 2.769, 7.928], [10.373, 3.712, 5.632], [2.666, 8.802, 10.908], [10.183, 8.895, 5.283], [5.777, 9.695, 13.147], [4.246, 4.729, 13.01], [2.178, 8.978, 15.046], [9.844, 4.694, 20.895], [8.522, 3.006, 17.688], [7.987, 4.832, 17.112], [1.167, 6.34, 15.138], [1.095, 0.559, 21.188], [6.344, 8.468, 22.285], [2.84, 3.221, 22.287], [6.344, 9.941, 20.896], [10.315, 0.828, 16.716], [9.899, 1.824, 18.462], [6.344, 1.969, 20.702], [1.098, 0.676, 19.024], [3.122, 8.882, 17.632], [4.592, 1.924, 22.66], [1.094, 1.929, 22.66], [4.648, 1.008, 18.962], [6.49, 2.051, 18.499], [9.844, 3.223, 22.287], [2.845, 9.944, 20.902], [6.689, 7.584, 18.685], [6.341, 3.22, 22.287], [4.873, 3.663, 15.525], [1.094, 7.177, 22.661], [9.847, 8.472, 22.289], [1.312, 9.857, 17.253], [2.844, 1.972, 20.702], [1.035, 6.023, 19.12], [4.594, 0.557, 21.187], [4.592, 5.806, 21.18], [9.899, 7.269, 18.506], [6.347, 7.218, 20.698], [4.632, 6.36, 18.964], [8.09, 1.925, 22.658], [4.623, 10.247, 17.131], [6.31, 4.03, 18.077], [2.693, 2.09, 18.554], [8.095, 7.174, 22.654], [1.093, 5.811, 21.184], [1.192, 3.261, 13.509], [1.09, 4.371, 22.714], [0.99, 3.175, 17.993], [0.968, 8.545, 18.784], [3.135, 0.27, 12.941], [4.592, 4.366, 22.708], [1.034, 4.828, 16.462], [3.833, 3.573, 18.243], [9.85, 1.974, 20.704], [2.845, 8.47, 22.287], [6.479, 6.516, 16.881], [4.957, 8.925, 15.552], [0.051, 3.511, 15.229], [8.084, 0.926, 19.069], [8.092, 4.367, 22.71], [8.126, 5.976, 19.038], [9.846, 9.944, 20.9], [5.714, 9.176, 18.268], [0.426, 1.516, 13.649], [6.343, 4.691, 20.895], [2.645, 7.212, 18.652], [9.812, 5.74, 17.05], [4.595, 7.172, 22.654], [2.843, 7.221, 20.7], [9.854, 7.223, 20.701], [0.139, 8.383, 16.405], [8.093, 5.806, 21.183], [2.73, 5.756, 17.247], [2.841, 4.694, 20.899], [8.094, 0.556, 21.187], [4.596, 9.614, 22.712], [8.092, 9.616, 22.713], [1.096, 9.62, 22.717], [4.684, 5.058, 17.343], [4.396, 6.074, 15.337], [9.799, 1.691, 15.096], [6.53, 2.56, 14.883], [3.906, 9.224, 13.822], [6.752, 7.298, 13.76], [8.086, 1.429, 14.664], [8.383, 8.512, 18.466], [2.493, 4.125, 14.874], [5.659, 2.545, 13.035], [2.826, 0.845, 16.954], [5.832, 7.269, 15.267]]}, "structure_after_r2SCAN": {"cell_angstrom": [10.5, 10.5, 28.0], "elements": "Si Si Si O O Si O Si O O O O O Si O Si O Si O O O Si O O Si O O O O O Si Si Si O Si Si O Si O O O O Si O Si O O O O O Si Si O O O Si Si O O O Si O O Si O O O O O O O O O O Hf O Hf Hf Hf O O Hf O O O O O O Hf Hf O Hf Hf O O Hf Hf O O Hf Hf Hf O O O Hf O Hf O Hf Hf O O O O O Hf O O Hf O O O O O O O O O O Hf O O O O O Hf O O Hf O O O Hf O Ga Sn Sn O O O O O O Ga", "tags": "01111111100001010101110111110010001100111110011111000000000100001001011121112222112112211221212212122121211122121112112211112121121122212122222111111111111", "positions_angstrom": [[6.223, 4.49, 6.651], [6.36, 4.285, 9.762], [8.472, 2.289, 10.019], [5.018, 3.804, 10.555], [8.516, 8.963, 12.502], [0.669, 5.751, 11.128], [0.65, 5.137, 9.618], [9.97, 8.375, 12.22], [0.475, 4.574, 12.21], [4.187, 0.811, 6.001], [7.568, 8.087, 6.102], [6.368, 3.982, 8.179], [7.666, 4.291, 5.903], [3.329, 7.4, 11.275], [9.73, 7.758, 7.584], [3.181, 1.085, 11.517], [4.166, 2.169, 8.195], [4.232, 4.782, 14.489], [9.373, 4.705, 7.838], [6.249, 1.487, 16.48], [3.904, 7.587, 12.771], [1.115, 7.979, 14.927], [4.89, 8.663, 6.456], [0.226, 8.222, 13.623], [6.944, 8.618, 12.584], [6.706, 5.811, 10.069], [6.564, 8.24, 11.057], [7.725, 4.349, 15.16], [3.679, 10.112, 8.294], [10.27, 10.38, 7.311], [7.644, 0.336, 9.097], [9.988, 9.17, 8.325], [6.169, 7.696, 6.911], [6.127, 0.39, 8.476], [6.013, 7.248, 9.956], [4.745, 3.414, 12.092], [9.416, 6.224, 5.554], [9.2, 7.764, 6.049], [9.911, 2.983, 10.103], [3.192, 2.69, 12.043], [1.919, 0.741, 10.555], [0.2, 9.524, 11.361], [1.452, 9.677, 10.382], [8.571, 9.499, 9.002], [10.389, 3.931, 8.85], [4.422, 7.015, 10.151], [8.321, 1.706, 8.472], [7.506, 3.459, 10.497], [10.102, 6.966, 11.379], [7.892, 0.886, 10.652], [9.216, 4.729, 6.208], [3.746, 9.859, 6.674], [6.428, 7.874, 8.535], [5.076, 3.48, 6.046], [2.205, 9.547, 6.134], [0.645, 10.102, 5.978], [0.906, 2.618, 6.308], [0.977, 9.071, 8.945], [0.717, 1.18, 5.506], [2.176, 6.298, 11.304], [3.995, 2.358, 6.575], [5.842, 6.102, 6.613], [2.51, 2.918, 6.183], [4.596, 0.791, 8.957], [4.489, 0.924, 10.558], [0.59, 2.769, 7.928], [10.373, 3.712, 5.632], [2.738, 8.846, 10.854], [10.183, 8.895, 5.283], [5.903, 9.768, 13.021], [4.468, 4.794, 12.903], [2.356, 9.09, 14.968], [10.181, 4.842, 20.718], [8.866, 3.12, 17.483], [8.306, 4.935, 16.91], [1.487, 6.437, 15.032], [1.432, 0.707, 21.011], [6.681, 8.615, 22.108], [3.177, 3.369, 22.11], [6.681, 10.089, 20.718], [10.609, 0.912, 16.563], [10.223, 1.944, 18.291], [6.68, 2.117, 20.525], [1.428, 0.798, 18.853], [3.44, 9.0, 17.493], [4.929, 2.072, 22.483], [1.43, 2.077, 22.483], [4.976, 1.102, 18.807], [6.807, 2.183, 18.341], [10.18, 3.371, 22.11], [3.182, 10.092, 20.724], [7.018, 7.692, 18.506], [6.677, 3.367, 22.109], [5.129, 3.769, 15.413], [1.43, 7.325, 22.483], [10.184, 8.62, 22.112], [1.627, 9.954, 17.086], [3.181, 2.119, 20.524], [1.344, 6.149, 18.934], [4.93, 0.705, 21.009], [4.928, 5.954, 21.003], [10.216, 7.409, 18.303], [6.684, 7.365, 20.521], [4.964, 6.477, 18.804], [8.426, 2.072, 22.481], [4.942, 10.356, 16.988], [6.666, 4.153, 17.919], [3.034, 2.193, 18.386], [8.431, 7.322, 22.476], [1.43, 5.958, 21.007], [1.388, 3.366, 13.411], [1.426, 4.519, 22.536], [1.339, 3.282, 17.848], [1.3, 8.667, 18.633], [3.238, 0.33, 12.913], [4.929, 4.513, 22.531], [1.335, 4.911, 16.365], [4.223, 3.654, 18.156], [10.186, 2.121, 20.526], [3.181, 8.618, 22.11], [6.787, 6.618, 16.707], [5.18, 9.017, 15.422], [0.298, 3.594, 15.158], [8.41, 1.069, 18.898], [8.429, 4.515, 22.532], [8.463, 6.1, 18.856], [10.183, 10.092, 20.723], [6.027, 9.273, 18.112], [0.653, 1.617, 13.518], [6.68, 4.839, 20.718], [2.973, 7.321, 18.485], [10.119, 5.847, 16.877], [4.932, 7.32, 22.476], [3.179, 7.369, 20.523], [10.191, 7.371, 20.524], [0.373, 8.447, 16.327], [8.429, 5.954, 21.005], [3.055, 5.811, 17.138], [3.177, 4.841, 20.721], [8.43, 0.704, 21.01], [4.932, 9.762, 22.535], [8.429, 9.764, 22.535], [1.433, 9.767, 22.54], [5.006, 5.148, 17.207], [4.635, 6.169, 15.215], [10.034, 1.78, 14.974], [6.771, 2.655, 14.738], [4.068, 9.284, 13.725], [6.88, 7.343, 13.599], [8.329, 1.531, 14.507], [8.694, 8.638, 18.29], [2.738, 4.195, 14.768], [5.776, 2.544, 12.968], [3.148, 0.953, 16.784], [6.053, 7.365, 15.145]]}, "run_times": ["melt and quench of 2 cells with the learned potential PET-MAD, 64 runs (155 atoms): 1,915 to 4,981 s each on 4 vCPUs (AMD EPYC, Intel Xeon).", "r²SCAN relaxation, 128 runs (155 atoms): 108 to 999 s each on 16 vCPUs (AMD EPYC, Intel Xeon).", "HSE06 single point, 4 runs (155 atoms): 549 to 798 s each on 16 vCPUs (AMD EPYC, Intel Xeon)."]}